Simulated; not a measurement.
{"formula": "CoNiRh2", "space_group": "P4/mmm", "property": "orbital make-up of the electronic states", "method": {"name": "r²SCAN, with Löwdin's projections of the states", "program": "our DFT code", "known_error": "In our tests on 61 crystals, our DFT code and VASP agreed within 0.05 eV on a centre and 1 point on a share nine times in ten, but another choice of orbitals often changes a share by 10 to 60% of itself, and typically moves a centre by 0.1 eV, or by 0.3 for an early metal's d and 0.7 for a metal's p."}, "notes": ["Our DFT code projects the states on free atoms' orbitals, made orthogonal by Löwdin's method, and our own script averages over energy, so counts and shares are approximate.", "A shell's centre is the mean energy of the middle 80% of its filled states, over all its element's atoms, and its marks are the means around their 10% and 90% points. Its count includes its share of the bonds, so a formally empty shell has one too.", "Energies are from the Fermi level, and states are counted down to −12 eV. A shell may have gaps between its marks, so its centre is a mean and needn't be a level. Weight in a distant band can pull a mark far out, and the centre too.", "Densities of states are of both spins, and are converged to about 5%, except beside narrow peaks and in dips. Those at the Fermi level are averaged over about 0.1 eV, so beside a steep edge they take in its tail.", "The rest of the states lies in shells that aren't named, such as most elements' outer s, or in no orbital, as between the atoms. Most metals' empty p shells aren't projected on, so their neighbours' counts and shares take in part of that weight.", "The remaining notes are on the crystal's structure and ground state.", "r²SCAN puts the magnetic metals Cr, Fe and Co too low in energy beside many of their compounds, so one that has been made can seem unstable, most of all where that element is among its competing phases.", "r²SCAN can give a metal moments that are too large, or that the real one lacks, and can choose the wrong order."], "caution": "The crystal's structure or ground state is in some doubt; see the notes after the results.", "structure": {"cell": {"a": 3.79, "c": 3.507}, "sites": [["Co", "1a", 0, 0, 0], ["Ni", "1c", 0.5, 0.5, 0], ["Rh", "2e", 0, 0.5, 0.5]], "relaxed_in": "r²SCAN", "starting_structure": "a calculated one from the Alexandria database"}, "values": {"filled_shells": {"Co 3d": {"electrons_per_atom": 7.6, "centre_eV": -3.08, "lower_mark_eV": -5.1, "upper_mark_eV": -0.8}, "Ni 3d": {"electrons_per_atom": 8.7, "centre_eV": -2.06, "lower_mark_eV": -4.2, "upper_mark_eV": -0.6}, "Rh 4d": {"electrons_per_atom": 8.3, "centre_eV": -2.93, "lower_mark_eV": -5.3, "upper_mark_eV": -0.6}}, "states_at_the_fermi_level_per_eV_per_atom": 0.78, "mean_states_per_eV_per_atom_in_ranges_from_the_fermi_level": {"−1.5 to 0 eV": 1.58, "−0.3 to 0 eV": 0.95, "0 to 0.3 eV": 0.74, "0 to 1.5 eV": 0.97}, "shares_at_the_fermi_level_percent": {"Rh 4d": 49, "Ni 3d": 22, "Co 3d": 17, "the rest": 12}, "states_at_the_fermi_level_per_eV_per_atom_of_its_element": {"Co 3d": 0.53, "Ni 3d": 0.67, "Rh 4d": 0.76}}, "ground_state": {"method": "r²SCAN", "program": "our DFT code", "energy_above_hull_meV_per_atom": 16, "magnetic_order": "ferromagnetic"}, "notes_on_the_results": {"notes": ["Within 1.5 eV of the Fermi level the density of states, per eV and atom and averaged over about 0.1 eV, is highest (2.04) at −0.65 eV. Within 1.5 eV of the Fermi level it is lowest (0.39) at the upper end of that range.", "The remaining notes are on the crystal's structure and ground state.", "The ground state leaves out spin–orbit coupling, which is strong on Rh, and can change or remove the moments, and with them the order and any gap."]}, "run_times": {"this_property": ["Our DFT code, r²SCAN single point with density of states (4 atoms, 810 k-points, 5,491-point k-mesh for the density of states, spin-polarised): 57 s on 4 vCPUs (Intel Xeon)."]}}